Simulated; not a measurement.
{"formula": "PdCrO2", "space_group": "R-3m", "property": "relaxed structure and ground state", "method": {"name": "LDA", "program": "dft", "in_general": "The crystal is relaxed with density functional theory in a plane-wave PAW code, using LDA, the local density approximation, with spin. DFT starts from a learned potential's guess (PET-MAD or PET-OMat) where that lies near the starting structure, and from the starting structure too where the guess goes far. A few collinear magnetic orders are tried wherever a moment survives, and the relaxation keeps the starting symmetry unless such an order lowers it. All this is at 0 K, for perfectly ordered crystals, without zero-point energy, spin–orbit coupling, a Hubbard U or long-range dispersion forces.", "caveats": ["The ground state's runs didn't search the filling of the open d or f shell, so a state of lower energy, perhaps with a gap, may have been missed.", "Its PAW files were made for PBE, and in tests two programs' LDA formation energies typically differed by 0.01 eV per atom, and by 0.02 in oxides."]}, "caution": "Some of these results are doubtful; see the notes after them.", "structure": {"cell": {"a": 2.791, "c": 18.23}, "sites": [["Pd", "3a", 0, 0, 0], ["Cr", "3b", 0, 0, 0.5], ["O", "6c", 0, 0, 0.1086]], "relaxed_in": "LDA", "starting_structure": "a calculated one from the Materials Project", "before_relaxation": {"space_group": "R-3m", "cell": {"a": 2.944, "c": 18.058}, "sites": [["Pd", "3a", 0, 0, 0], ["Cr", "3b", 0, 0, 0.5], ["O", "6c", 0, 0, 0.1113]]}}, "values": {"volume_Å3_per_atom": 10.25, "density_g_per_cm3": 7.72, "formation_energy_eV_per_atom": -1.568, "band_gap_eV": 0.0, "magnetic_order": "antiferromagnetic", "net_spin_moment_μB_per_formula_unit": 0.0, "largest_atomic_spin_moment_μB": 1.89}, "notes_on_the_results": {"notes": ["Relaxed PdCrO₂: space group R-3m, 4 atoms in the primitive cell, 10.25 Å³ per atom, 7.72 g/cm³", "Neighbours: Pd has 2 O at 1.98 Å (180° apart) and 6 Pd at 2.79 Å. Cr has 6 O at 1.93 Å [CrO₆ octahedron]. O has 3 Cr at 1.93 Å and 1 Pd at 1.98 Å. The shortest Cr–Cr distance is 2.79 Å and Pd–Cr 3.44 Å.", "Formation energy: −1.568 eV per atom, from fcc Pd (space group Fm-3m), bcc Cr (space group Im-3m) and O₂ molecules.", "Magnetism: antiferromagnetic, with no net moment. Spins are opposed in 2/3 of the Cr–Cr pairs at 2.79 Å. The spins form (110) layers 1.4 Å apart, two up and two down. The moments within atomic spheres, whose radii are about 0.4 of each atom's shortest bond and so grow with it, are Cr ±1.88 μB.", "This is the lowest state found from 17 collinear starts. On the structure relaxed from parallel spins, rougher runs with fewer k-points give the states these energies in meV per Cr, by the share of Cr–Cr pairs that are opposed: this order (2/3 at 2.88 Å, 1/3 at 4.98 Å and 1/3 at 6.16 Å), −99; 2/3 at 2.88 Å, 1/3 at 4.98 Å and 2/3 at 6.16 Å, −96; 2/3 at 2.88 Å, 2/3 at 4.98 Å and 2/3 at 6.16 Å, −90; 2/3 at 2.88 Å, 2/3 at 4.98 Å and 1/3 at 6.16 Å, −83; parallel, 0. With each relaxed and with the full k-points, this state lies 176 meV per Cr below parallel spins. The list leaves out further states, from −74 up.", "By our own fit to the orders' energies, the Cr–Cr pairs at 2.88 Å favour opposed spins, yet this order has 1/3 of them parallel. So a non-collinear order, which this search leaves out, is likely to be lower on the undistorted crystal, although this order's distortion can make up for that.", "This order strains the crystal by up to 0.3% and shifts atoms by up to 0.09 Å, which is averaged out in the structure above. Before that averaging, Cr has 6 O (2 at 1.91, 2 at 1.93 and 2 at 1.95 Å).", "Band gap (LDA): none, as the valence and conduction bands overlap, by at least 0.67 eV. The density of states at the Fermi level, averaged over about 0.1 eV, is 0.16 per eV per atom."]}, "run_times": {"this_calculation": ["LDA single point, 21 runs: from 3 s (4 atoms, 256 k-points, spin-polarised) to 9 s (16 atoms, 128 k-points, spin-polarised, light settings) on 4 vCPUs (AMD EPYC), summing to 1.8 min.", "LDA single point, 4 runs (spin-polarised): from 9 s (16 atoms, 400 k-points, light settings) to 31 s (8 atoms, 3,136 k-points) on 16 vCPUs, summing to 90 s.", "LDA relaxation (4 atoms, 1,323 k-points, spin-polarised, 6 steps): 8 s on 4 vCPUs (AMD EPYC).", "LDA relaxation, 6 runs (spin-polarised): from 9 s (4 atoms, 6,125 k-points, 5 steps) to 29 s (16 atoms, 225 k-points, 10 steps) on 16 vCPUs (AMD EPYC), summing to 1.7 min.", "LDA single point with band energies, 3 runs (16 atoms, 1,568 k-points, spin-polarised): from 23 s (bands at 75 k-points) to 34 s (bands at 387 k-points) on 16 vCPUs (AMD EPYC), summing to 87 s.", "Together these used 82 vCPU-minutes."]}}